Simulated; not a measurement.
{"film": "amorphous Si₄O₅N₂", "guest": "Fe", "method": "Plane-wave PAW DFT in our DFT code, at Γ, in fixed periodic cells with one added atom of the guest. Many starts were proposed by a learned potential, and r²SCAN found every structure here, with a cutoff of 330 eV, coarse grids and a held total spin. Energies are single points at those structures, with a free spin and the program's search for lower electronic states, in r²SCAN, r²SCAN+rVV10 and PBEsol at 570 eV, and in HSE06 and DD-PBE0 at 510 eV. (The cutoffs are smooth, and the program's warnings quote their upper ends, 10% higher.) Another method may prefer another site, spin or path than r²SCAN's. DD-PBE0 is PBE0 with 1/ε∞ of exact exchange, here 0.39. A full shell with a wide gap was tested for a magnetic state only in r²SCAN. There is no spin–orbit coupling, and no thermal or zero-point term. A cell's highest filled and lowest empty Kohn–Sham levels are given where they lie at the guest, shifted for its images, which can put them outside the gap.", "cells": "The film is modelled by 6 periodic cells, with no surface, which were chosen from 32 for a low energy, a wide gap and few dangling bonds. First learned NEP potentials quenched them from the melt at a median rate of about 4 K/ps and a chosen density, with springs against gas molecules, and the learned PET-MAD-S 1.6 annealed those. r²SCAN, in an earlier build of our DFT code, then aged each by keeping whichever of over 100 local disturbances lowered it, and r²SCAN+rVV10 relaxed it to zero stress. This record uses 2 of them.", "check_against_measurements": "We found no measured energy of solution or charge level to check these against. Ten ions' bonds in silica, two silicate glasses and As₂Se₃ were a mean of 3.7% from those in X-ray absorption, and mostly too long, which missed our mark of 3%. The measured ions have compensating charges nearby, which these lack, and six are in a glass of another composition.", "known_errors": "Cells scatter by a median 0.14 eV, and in 10 trials another seed's first search moved the stablest energy by a mean of 0.15 eV (each about 6% of a typical one), and at worst by 0.65 eV. In cells four times as large, 9 energies at charge +1 moved by a mean of 0.02 eV (about 1%), 16 at +2 by 0.10 eV (2%), and 10 at higher charges by 0.25 eV (5%), and at worst by 0.53 eV. About a tenth of charged sites have a potential that is centred away from the guest, and can be further off. VASP's r²SCAN, at the same structures, differed from 21 energies of solution by a mean of 0.04 eV (1.5%). A search twice as hard found a site over 0.1 eV lower for 16 of 81 charges, and ended that much higher for 3. Real films have rarer and deeper sites, and other defects, than a few small cells do, and their density may differ.", "film_alone": {"atoms_in_a_cell": {"N": 20, "O": 50, "Si": 40}, "density_g_per_cm3": 2.5, "r²SCAN_permittivity_at_Γ_as_a_median_of_three_cells": {"static": 4.71, "optical": 2.55}, "gap_at_Γ_eV": {"r²SCAN": 4.7, "r²SCAN+rVV10": 4.6, "PBEsol": 4.09, "HSE06": 5.65, "DD-PBE0": 7.7}}, "definitions": "An energy of solution is that of moving one atom from its own crystal (ferromagnetic bcc Fe, relaxed in each semilocal method on a dense mesh), or from the vacuum, to the lowest site found in a cell. Any electrons go to or from the middle of that method's gap. A real contact sets another Fermi level, and each eV higher adds the charge × 1 eV, so a negative energy needn't mean that the metal dissolves. A charge is the whole cell's, and needn't be the guest's oxidation state. Its images are corrected by Kumagai and Oba's scheme. Charges from −1 to +3 were tried. A learned potential relaxed over 100 starts in a cell, in its voids and its bonds, and at each charge r²SCAN relaxed the lowest few and some others. In cell 1 r²SCAN also started from low sites found there for Pd. The guest replaces no atom, so a slow reaction with the film could end lower. A charge has values only if r²SCAN leaves no loose electron, hole or spin in the film in at least half of the cells, though the film's own bonds may take up or give a pair of electrons. A level under 0 or over the gap lies in a band. Two of the film's atoms count as bonded up to 0.33 Å over their covalent radii's sum, unless both are Si, Ge, B or P and they share two or more N, O or C neighbours. A bond is listed as broken or made only if their distance also changes by over 0.5 Å, and a metal's contacts with metals, Si or Ge aren't listed.", "stablest_charge_at_mid-gap": {"r²SCAN": "+1", "r²SCAN+rVV10": "+1", "PBEsol": "0", "HSE06": "+1", "DD-PBE0": "+1"}, "its_mean_energy_of_solution_eV": {"from_its_crystal": {"r²SCAN": 1.96, "r²SCAN+rVV10": 1.87, "PBEsol": 2.52}, "from_the_free_atom": {"r²SCAN": -2.67, "r²SCAN+rVV10": -3.01, "PBEsol": -3.13, "HSE06": -2.13, "DD-PBE0": -1.99}}, "references'_moments_μB": {"the_free_atom": 4.0, "an_atom_of_its_crystal": {"r²SCAN": 2.6, "r²SCAN+rVV10": 2.6, "PBEsol": 2.1}}, "mean_charge_levels_over_the_valence_edge_eV": {"r²SCAN": {"+2/+1": 1.17, "+1/0": 2.38, "0/−1": 2.64}, "r²SCAN+rVV10": {"+2/+1": 1.19, "+1/0": 2.38, "0/−1": 2.62}, "PBEsol": {"+2/+1": 0.76, "+1/0": 2.02, "0/−1": 2.41}, "HSE06": {"+2/+1": 2.01, "+1/0": 3.07, "0/−1": 3.27}, "DD-PBE0": {"+2/+1": 3.39, "+1/0": 4.24, "0/−1": 4.44}}, "methods_agree_on": {"the_stablest_charge": false, "the_sign_from_its_crystal": true, "the_sign_from_the_free_atom": true}, "by_charge": {"0": {"mean_from_its_crystal_eV": {"r²SCAN": 1.98, "r²SCAN+rVV10": 1.95, "PBEsol": 2.52}, "mean_from_the_free_atom_eV": {"r²SCAN": -2.64, "r²SCAN+rVV10": -2.93, "PBEsol": -3.13, "HSE06": -1.88, "DD-PBE0": -1.6}, "r²SCAN_lowest_sites": {"cell 1": {"film's_bonds_changed": "none", "neighbours_Å": "N 1.90, N 1.98, Si 2.22", "guest's_Bader_charge_e": 0.35, "cell's_moment_μB": 2.0, "guest's_Hirshfeld_moment_μB": 2.2, "highest_filled_level": {"over_the_film's_valence_edge_eV": 2.62, "share_on_the_guest": 0.7}, "lowest_empty_level": {"over_the_film's_valence_edge_eV": 4.71, "share_on_the_guest": 0.68}}, "cell 2": {"from_its_crystal_eV": 1.2, "film's_bonds_changed": {"broken": {"Si–N": 1, "Si–O": 1}, "made": {"Si–O": 1}}, "neighbours_Å": "N 1.99, O 2.08, O 2.38, Si 2.50", "guest's_Bader_charge_e": 1.06, "cell's_moment_μB": 4.0, "guest's_Hirshfeld_moment_μB": 3.61, "highest_filled_level": {"over_the_film's_valence_edge_eV": 0.75, "share_on_the_guest": 0.88}, "lowest_empty_level": {"over_the_film's_valence_edge_eV": 2.43, "share_on_the_guest": 0.83}}}}, "+1": {"mean_from_its_crystal_eV": {"r²SCAN": 1.96, "r²SCAN+rVV10": 1.87, "PBEsol": 2.55}, "mean_from_the_free_atom_eV": {"r²SCAN": -2.67, "r²SCAN+rVV10": -3.01, "PBEsol": -3.1, "HSE06": -2.13, "DD-PBE0": -1.99}, "r²SCAN_lowest_sites": {"cell 1": {"charge_correction_in_that_eV": 0.38, "film's_bonds_changed": "none", "neighbours_Å": "N 1.91, N 2.01", "guest's_Bader_charge_e": 0.8, "cell's_moment_μB": 3.0, "guest's_Hirshfeld_moment_μB": 2.95, "highest_filled_level": {"over_the_film's_valence_edge_eV": 1.02, "share_on_the_guest": 0.79}, "lowest_empty_level": {"over_the_film's_valence_edge_eV": 3.24, "share_on_the_guest": 0.84}}, "cell 2": {"from_its_crystal_eV": 1.51, "charge_correction_in_that_eV": 0.34, "film's_bonds_changed": {"broken": {"Si–N": 3, "Si–O": 1}, "made": {"Si–N": 1, "Si–O": 2}}, "neighbours_Å": "N 1.84, N 1.99, Si 2.38", "guest's_Bader_charge_e": 0.95, "cell's_moment_μB": 3.0, "guest's_Hirshfeld_moment_μB": 3.0, "highest_filled_level": {"over_the_film's_valence_edge_eV": 0.03, "share_on_the_guest": 0.89}, "lowest_empty_level": {"over_the_film's_valence_edge_eV": 2.03, "share_on_the_guest": 0.82}}}}, "+2": {"mean_from_its_crystal_eV": {"r²SCAN": 3.13, "r²SCAN+rVV10": 2.98, "PBEsol": 3.83}, "mean_from_the_free_atom_eV": {"r²SCAN": -1.49, "r²SCAN+rVV10": -1.9, "PBEsol": -1.82, "HSE06": -1.31, "DD-PBE0": -1.53}, "r²SCAN_lowest_sites": {"cell 1": {"charge_correction_in_that_eV": 1.28, "film's_bonds_changed": {"broken": {"Si–N": 1}, "made": {"Si–O": 1}}, "neighbours_Å": "N 1.91, N 2.21, O 2.29", "guest's_Bader_charge_e": 1.31, "cell's_moment_μB": 4.0, "guest's_Hirshfeld_moment_μB": 3.63, "highest_filled_level": {"over_the_film's_valence_edge_eV": -0.62, "share_on_the_guest": 0.92}, "lowest_empty_level": {"over_the_film's_valence_edge_eV": 1.08, "share_on_the_guest": 0.82}}, "cell 2": {"from_its_crystal_eV": 3.2, "charge_correction_in_that_eV": 1.24, "film's_bonds_changed": {"broken": {"Si–N": 2, "Si–O": 1}, "made": {"Si–O": 2}}, "guest's_Bader_charge_e": 1.25, "cell's_moment_μB": 4.0, "guest's_Hirshfeld_moment_μB": 3.49, "highest_filled_level": {"over_the_film's_valence_edge_eV": -0.6, "share_on_the_guest": 0.86}, "lowest_empty_level": {"over_the_film's_valence_edge_eV": 1.34, "share_on_the_guest": 0.78}}}}}, "charges_with_no_value": {"+3": "In r²SCAN a hole lies in the film, or in a new bond between its anions, in most or all of the cells."}, "doubts": ["Some of these results are doubtful; see the notes after them."], "notes_on_the_results": {"doubts": ["At charge 0, the cells' sites rank quite differently in PBEsol, HSE06 and DD-PBE0 than in r²SCAN, so the mean there is probably too high, and its levels unsure."]}, "run_times": ["the guest's starting places, by geometry alone, 2 runs: 8 to 9 s each on 4 vCPUs (AMD EPYC 9755).", "relaxations with a learned potential, and not DFT, 20 runs (111 atoms): 5 to 26 s each on one shared H100.", "relaxations at each charge, in r²SCAN at the searches' cutoff, in our DFT code, 2 runs (111 atoms): 342 to 373 s each on one H100.", "relaxations at each charge, in r²SCAN at the searches' cutoff, in our DFT code, 4 runs (111 atoms): 287 to 1,778 s each on 4 vCPUs (AMD EPYC 9755).", "single points in r²SCAN, then r²SCAN+rVV10, then PBEsol, with the search for lower states, in our DFT code, 10 runs (110 to 111 atoms): 59 to 359 s each on 8 vCPUs (AMD EPYC, AMD EPYC 9755).", "single points in HSE06, then DD-PBE0, with the search for lower states, in our DFT code, 2 runs (110 atoms): 13 s each on one H200.", "relaxations of the film with the guest taken out, in r²SCAN at the searches' cutoff, in our DFT code, 2 runs (110 atoms): 291 to 415 s each on 4 vCPUs (AMD EPYC 9755).", "single points in HSE06, then DD-PBE0, with the search for lower states, in our DFT code, 8 runs (111 atoms): 35 to 55 s each on one H100.", "single points in r²SCAN, with the search for lower states, in our DFT code (110 atoms): 207 s on 8 vCPUs (AMD EPYC 9755).", "the free atom in r²SCAN, in our DFT code (1 atoms): 56 s on 8 vCPUs (AMD EPYC).", "the free atom in r²SCAN+rVV10, in our DFT code (1 atoms): 90 s on 8 vCPUs (AMD EPYC).", "the free atom in PBEsol, in our DFT code (1 atoms): 75 s on 8 vCPUs (AMD EPYC).", "the free atom in HSE06, in our DFT code (1 atoms): 60 s on 8 vCPUs (AMD EPYC).", "the free atom in DD-PBE0, in our DFT code (1 atoms): 199 s on 8 vCPUs (AMD EPYC 9755).", "the guest's own crystal, relaxed in r²SCAN, in our DFT code (1 atoms): 8 s on 8 vCPUs (AMD EPYC).", "the guest's own crystal, relaxed in r²SCAN+rVV10, in our DFT code (1 atoms): 10 s on 8 vCPUs (AMD EPYC).", "the guest's own crystal, relaxed in PBEsol, in our DFT code (1 atoms): 7 s on 8 vCPUs (AMD EPYC)."]}